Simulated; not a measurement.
{"material": "amorphous Al₇₈Ta₁₅La₇ oxide", "family": "amorphous high-κ oxides", "design": {"base": "Al", "second": "Ta", "second_percent": 15, "third": "La", "third_percent": 7, "fourth": null, "fourth_percent": 0, "nitrogen": 0}, "nominal_atomic_percent": {"Al": 29.43, "La": 2.64, "O": 62.26, "Ta": 5.66}, "method": "One cell of this glass, which learned potentials quenched from the melt and DFT then relaxed. One cell's values scatter about the glass's. Springs kept the hot anions from pairing. So fast a quench leaves more disorder than a real glass has, and the composition may really crystallise or unmix. VASP then calculated the cells in r²SCAN+rVV10 at one k-point, without spin. A cell counts as relaxed if no force is over 0.15 eV/Å. A learned potential proposes how the ions follow a strain or a field, and directions in which it slides are pinned. That can leave one cell's modulus a fifth too high. The moduli are Voigt's averages, an upper bound. Neighbours are counted within 1.32 times the cation's usual distance to its three nearest anions, and their means are over the cations. The mean bond length averages each kind of bond's median. The formation energy is from the elements' crystals and molecules, whose runs had their own cutoff and k-meshes, with no correction. The electrons' responses are plain r²SCAN's. The spectrum is of independent electrons on a finer mesh, with the empty bands raised by HSE06's shift. Tauc's line is fitted where α is 30,000 to 200,000 per cm, and no gap is given where it ends well below the cells' lowest transitions. The index is at 633 nm, from ε∞ in a finite field, with that spectrum's dispersion.", "check_against_measurements": {"summary": "Against measurements on dense films and bulk glasses of oxides and oxynitrides, this method's mean error, and its root-mean-square error in a change, were: density 1% low and 5% (45 cases); Young's modulus 18% low and 21% (29 cases); index 1% high and 3% (34 cases); dielectric constant κ 3% low and 37% (76 cases); Tauc gap 13% low and 23% (31 cases, and 1 with no value). Over amorphous materials of all sorts, they were 1% high and 2% for 50 bond lengths, and 1% high and 13% for 53 coordination numbers. No formation energy or thermal conductivity was compared.", "properties": {"density": {"bar": "met", "least_change_taken_as_resolved": "12%"}, "Young's modulus": {"bar": "missed, with an error in a change of 21% (23% among films), against a bar of 11% and 64% for predicting no change", "least_change_taken_as_resolved": "26%"}, "refractive index": {"bar": "missed, with an error in a change of 4.1% among films, against a bar of 3.5% and 19% for predicting no change", "least_change_taken_as_resolved": "7%"}, "dielectric constant κ": {"bar": "missed, with an error in a change of 37% (45% among films), against a bar of 15% and 90% for predicting no change", "least_change_taken_as_resolved": "57%"}, "Tauc gap": {"bar": "missed, with an error in a change of 23%, against a bar of 9% and 39% for predicting no change", "least_change_taken_as_resolved": "26%"}, "mean bond length": {"bar": "missed, with an error in a change of 2.7% among films, against a bar of 2% and 22% for predicting no change", "least_change_taken_as_resolved": "4%"}, "mean coordination number": {"bar": "missed, with an error in a change of 13% (15% among films), against a bar of 10% and 69% for predicting no change", "least_change_taken_as_resolved": "17%"}}}, "atoms_in_the_cell": {"Al": 29, "La": 3, "O": 63, "Ta": 6}, "density_g_per_cm3": 4.406, "youngs_modulus_gpa": 121.313, "mean_coordination": 4.895, "mean_bond_length_angstrom": 1.917, "formation_energy_ev_per_atom": -3.245, "static_dielectric_constant": 9.837, "refractive_index": 1.765, "tauc_gap_ev": 5.649, "bulk_modulus_gpa": 99.229, "shear_modulus_gpa": 46.794, "electronic_dielectric_constant": 3.049, "hse06_gap_between_levels_at_gamma_ev": 5.403, "failures": [], "structure_from_the_learned_potential": {"cubic_cell_side_angstrom": 10.754, "positions_angstrom": {"Al": [[9.117, 5.082, 10.728], [8.416, 5.472, 6.439], [5.385, 1.168, 9.521], [2.004, 5.615, 3.565], [8.121, 7.728, 4.816], [10.339, 6.1, 8.436], [10.278, 7.888, 2.716], [10.636, 8.146, 10.197], [6.111, 5.872, 9.992], [0.911, 4.797, 5.888], [7.89, 2.666, 3.485], [9.163, 8.375, 7.553], [6.479, 0.557, 1.618], [2.774, 2.506, 7.659], [5.731, 8.751, 0.504], [5.217, 3.501, 8.073], [10.646, 9.797, 5.264], [0.509, 10.671, 2.425], [1.296, 9.278, 7.915], [6.391, 9.982, 7.242], [9.236, 0.057, 8.649], [9.1, 1.867, 0.716], [0.33, 2.284, 4.439], [8.893, 9.884, 0.462], [3.286, 4.817, 0.803], [0.414, 1.456, 7.068], [2.995, 10.489, 5.91], [2.441, 9.897, 0.162], [2.477, 5.381, 8.522]], "La": [[5.936, 5.54, 2.461], [4.782, 6.014, 6.231], [3.467, 1.315, 2.47]], "O": [[5.821, 5.105, 8.454], [6.906, 8.973, 4.62], [9.274, 9.155, 9.584], [2.203, 4.734, 10.132], [1.168, 1.333, 3.217], [2.417, 5.638, 5.279], [9.439, 1.742, 7.862], [5.293, 2.81, 3.391], [3.1, 9.582, 7.822], [7.154, 9.788, 0.884], [9.86, 4.906, 1.569], [2.877, 3.136, 1.122], [9.58, 4.532, 8.967], [0.1, 7.923, 8.065], [9.934, 5.33, 5.495], [7.532, 5.824, 0.232], [9.867, 0.308, 1.42], [3.394, 4.196, 7.598], [1.423, 9.455, 6.053], [9.417, 8.553, 5.763], [0.994, 5.452, 7.596], [0.766, 3.023, 6.067], [5.831, 7.637, 9.889], [5.549, 0.389, 6.308], [3.67, 1.126, 4.779], [1.434, 8.948, 9.862], [5.569, 8.347, 7.215], [10.525, 0.801, 5.458], [8.396, 3.316, 10.618], [5.644, 10.298, 8.855], [4.12, 2.176, 8.768], [0.583, 6.574, 3.123], [7.299, 1.716, 4.791], [7.745, 1.733, 1.974], [5.472, 7.935, 1.998], [2.011, 9.971, 1.823], [8.578, 0.757, 10.128], [10.006, 8.511, 1.101], [5.307, 3.385, 6.281], [0.876, 4.208, 3.831], [8.767, 6.656, 7.725], [5.313, 1.164, 0.489], [6.529, 2.376, 8.76], [2.291, 0.876, 10.575], [4.909, 5.179, 0.331], [4.077, 9.25, 10.614], [1.268, 2.587, 8.597], [10.632, 9.423, 3.541], [7.813, 4.46, 3.385], [9.62, 2.933, 3.687], [3.856, 9.285, 4.874], [5.02, 6.906, 4.192], [7.926, 3.942, 7.061], [3.229, 5.559, 2.361], [0.153, 10.639, 8.053], [8.857, 7.019, 3.371], [3.471, 6.866, 8.413], [8.12, 9.887, 7.54], [2.253, 1.085, 6.843], [5.424, 10.555, 2.829], [0.019, 2.546, 0.486], [10.36, 6.438, 10.171], [7.254, 6.391, 5.562]], "Ta": [[5.459, 1.924, 5.106], [8.368, 3.055, 8.63], [1.638, 2.616, 10.472], [4.407, 8.527, 8.698], [5.26, 8.797, 3.784], [9.785, 4.976, 3.38]]}}, "structure_relaxed_by_dft": {"cubic_cell_side_angstrom": 10.746, "positions_angstrom": {"Al": [[9.118, 5.073, 10.716], [8.407, 5.462, 6.443], [5.368, 1.166, 9.519], [2.005, 5.62, 3.569], [8.119, 7.722, 4.817], [10.33, 6.092, 8.427], [10.267, 7.884, 2.707], [10.636, 8.131, 10.175], [6.116, 5.874, 9.985], [0.91, 4.798, 5.889], [7.904, 2.656, 3.493], [9.156, 8.376, 7.567], [6.487, 0.559, 1.627], [2.761, 2.51, 7.651], [5.728, 8.753, 0.506], [5.202, 3.499, 8.074], [10.635, 9.789, 5.256], [0.509, 10.661, 2.42], [1.299, 9.267, 7.9], [6.381, 9.979, 7.224], [9.224, 0.067, 8.629], [9.103, 1.861, 0.716], [0.351, 2.288, 4.435], [8.89, 9.875, 0.446], [3.281, 4.826, 0.797], [0.414, 1.459, 7.063], [2.995, 10.481, 5.909], [2.438, 9.89, 0.166], [2.472, 5.388, 8.518]], "La": [[5.941, 5.519, 2.455], [4.781, 6.017, 6.235], [3.46, 1.314, 2.456]], "O": [[5.841, 5.092, 8.452], [6.905, 8.963, 4.617], [9.269, 9.144, 9.559], [2.198, 4.74, 10.124], [1.168, 1.338, 3.199], [2.417, 5.637, 5.284], [9.434, 1.741, 7.843], [5.263, 2.837, 3.386], [3.098, 9.58, 7.811], [7.152, 9.784, 0.878], [9.853, 4.896, 1.567], [2.886, 3.144, 1.114], [9.555, 4.533, 8.95], [0.107, 7.907, 8.067], [9.925, 5.327, 5.496], [7.533, 5.816, 0.238], [9.863, 0.302, 1.41], [3.394, 4.198, 7.609], [1.419, 9.446, 6.042], [9.411, 8.548, 5.77], [0.989, 5.435, 7.594], [0.781, 3.024, 6.064], [5.831, 7.635, 9.885], [5.517, 0.391, 6.306], [3.653, 1.126, 4.766], [1.439, 8.941, 9.852], [5.57, 8.342, 7.213], [10.532, 0.803, 5.448], [8.396, 3.309, 10.61], [5.636, 10.296, 8.841], [4.098, 2.176, 8.775], [0.572, 6.565, 3.133], [7.283, 1.695, 4.775], [7.751, 1.737, 1.975], [5.469, 7.934, 1.996], [2.01, 9.947, 1.829], [8.576, 0.757, 10.114], [9.996, 8.497, 1.087], [5.296, 3.377, 6.282], [0.885, 4.204, 3.836], [8.752, 6.655, 7.726], [5.316, 1.158, 0.497], [6.507, 2.367, 8.757], [2.287, 0.871, 10.576], [4.905, 5.186, 0.323], [4.078, 9.255, 10.612], [1.254, 2.582, 8.585], [10.615, 9.417, 3.534], [7.813, 4.448, 3.4], [9.627, 2.931, 3.694], [3.849, 9.274, 4.878], [5.033, 6.887, 4.187], [7.927, 3.921, 7.041], [3.221, 5.565, 2.355], [0.148, 10.624, 8.039], [8.848, 7.014, 3.367], [3.461, 6.87, 8.416], [8.105, 9.885, 7.532], [2.252, 1.082, 6.842], [5.438, 10.561, 2.85], [0.019, 2.549, 0.489], [10.358, 6.422, 10.166], [7.251, 6.383, 5.56]], "Ta": [[5.441, 1.923, 5.091], [8.348, 3.042, 8.625], [1.64, 2.622, 10.461], [4.404, 8.531, 8.7], [5.254, 8.785, 3.781], [9.783, 4.971, 3.38]]}}, "run_times": ["melt and quench on the learned potential PET-MAD-S 1.6 (with VASP's single points, to correct its pressure), 6 runs (100 to 101 atoms): 4,938 to 5,905 s each on 4 vCPUs (AMD EPYC, Intel Xeon).", "r²SCAN+rVV10 relaxation in VASP, 6 runs (100 to 101 atoms): 326 to 703 s each on 16 vCPUs (AMD EPYC, Intel Xeon).", "r²SCAN response to a field in VASP, 4 runs (100 to 101 atoms): 1,532 to 1,843 s each on 16 vCPUs (AMD EPYC).", "r²SCAN+rVV10 force constants in VASP, 4 runs (100 to 101 atoms): 526 to 903 s each on 16 vCPUs (AMD EPYC, Intel Xeon).", "r²SCAN+rVV10 elastic constants in VASP, 6 runs (100 to 101 atoms): 844 to 1,369 s each on 16 vCPUs (AMD EPYC, Intel Xeon).", "HSE06 levels in VASP, 4 runs (100 to 101 atoms): 163 to 249 s each on 16 vCPUs (AMD EPYC, Intel Xeon).", "r²SCAN optical spectrum in VASP, 4 runs (100 to 101 atoms): 662 to 944 s each on 16 vCPUs (AMD EPYC)."]}